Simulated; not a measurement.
{"material": "PtSi on InP(001)", "family": "semiconductors under one contact", "design": {"semiconductor": "InP", "face": "(001)", "contact": "PtSi"}, "name": "PtSi on InP(001)", "semiconductor": "InP", "semiconductor_face": "(001)", "contact": "PtSi", "contact_structure": "MnP type", "contact_space_group": "Pnma", "spin": "none, so any magnetic order is left out", "terminating_element": null, "segregated_element": null, "method": "Periodic cells of alternating semiconductor and contact, each with two interfaces and its own orientation of the contact, which takes the strain. The learned potential PET-MAD chose each cell's endings and arrangement. Our DFT code then relaxed all but the semiconductor's middle in r²SCAN (PAW, 480 eV). A barrier joins r²SCAN's Fermi level to the bulk's HSE06 band edges through the electrostatic potential in that middle, with spin–orbit coupling in the valence edge. It and the interface energy are means of the cell's two interfaces. The interface energy is against the bulk semiconductor and the strained contact, whose strain energy is the learned potential's, at the chemical potentials given, which are in the middle of any range that is left free, and against the pure element for any added atoms. That with no reservoir has each cell at the potentials that favour it least, of those that the two crystals allow. A relaxation has settled once its forces are under 0.12 eV/Å and the next step promises under 0.03 eV, or once they are under 0.35 eV/Å and two steps have gained under 0.03 eV.", "check_against_measurements": {"summary": "The calculated electron barriers were compared with 84 published values, for cleanly laid metals and a few silicides on 16 semiconductors, and their difference between two semiconductors under one contact was 0.42 eV off (root mean square), or 0.38 eV without two partly finished cases. Diamond, SiC, GaN and ZnO were then set aside, as their barriers had been 0.6 to 1.2 eV off in separate checks of changing the contact, and on the other eleven it was 0.30 eV off, against 0.58 eV for predicting none, with barriers that were 0.16 eV too low on average, and nearly 0.4 eV on ZnS, ZnTe and CdTe. The difference between two contacts on one III–V crystal was worse than predicting none, and so was that between two nitrides or other such compounds on Si or Ge. On Ge, counting a later comparison, six of the seven contacts that were calculated under 0.35 eV measure 0.49 to 0.60. The ordered alloys, InAs, GaSb, AlSb, AlP, BP, BAs, BeTe, CdSe, the polar faces of CdS, compound contacts on any of these but Si and Ge, hole barriers, interface energies and the effect of changing the face are unchecked.", "properties": {"electron barrier": {"bar": "missed, with an error in a change of 0.42 eV, against a bar of 0.40 and 1.50 for predicting no change, once two partly finished cases are counted", "least_change_taken_as_resolved": "0.45 eV"}}, "failed": {"a barrier's change between two contacts on one III–V crystal": "an error in a change of 0.22 eV, against a bar of 0.40 and 0.17 for predicting no change", "a barrier's change between two nitrides or other such compounds on Si or Ge": "an error in a change of 0.36 eV, against a bar of 0.40 and 0.26 for predicting no change"}}, "notes": ["every interface is clean and at 0 K; the search lets the outer 3 to 4 Å of each crystal mix, which for a reactive metal can take up most or all of the contact, as that may be only 11 Å thick", "the search is short and can miss the lowest arrangement, and the barriers have no image lowering or band bending", "the k-mesh is shifted to leave out the zone's centre, so states at a band's very edge aren't sampled; a negative barrier means that the Fermi level lies in the band, and its size is rough", "VASP supplied the band edges' small steps from the k-mesh to the true extrema, and the spin–orbit shift"], "electron_barrier_eV": 0.44, "hole_barrier_eV": 0.9, "hse06_band_gap_eV": 1.34, "interface_energy_J_per_m2": 0.74, "interface_energy_with_no_reservoir_J_per_m2": 1.27, "values_are": "means over the cells", "cells_without_a_result": 0, "barrier_standard_error_eV": 0.07, "barrier_standard_error_is": "from the 0.14 eV by which such a contact's cells usually scatter", "chemical_potentials_against_the_elements_eV": {"In": -0.38, "P": -0.38, "Pt": -0.69, "Si": -0.69}, "cells": [{"contact_face": "(100)", "contact_strains_percent": [-0.7, -2.0], "area_angstrom2": 104.6, "formula": "In48P51Pt50Si40", "electron_barrier_eV": 0.34, "hole_barrier_eV": 0.99, "interface_energy_J_per_m2": 0.7, "rough_electron_barriers_at_the_semiconductors_upper_and_lower_faces_from_the_field_in_its_middle_eV": [0.28, 0.41], "k_mesh": [4, 2, 1], "largest_force_eV_per_angstrom": 0.078, "relaxation_settled": true, "thickest_mixed_layer_angstrom": 0.0, "contact_atoms": 90, "contact_atoms_over_3.6_angstrom_from_the_semiconductors": 54, "structure_from_the_learned_potential": {"lattice_angstrom": [[4.174, 4.174, 0.0], [-12.523, 12.523, 0.0], [-3.77, 3.663, 37.272]], "species": ["Pt", "Pt", "Pt", "Pt", "Pt", "Pt", "Pt", "Pt", "Pt", "Pt", "Si", "Si", "Si", "Si", "Si", "Si", "Si", "Si", "Si", "Si", "Pt", "Pt", "Pt", "Pt", "Pt", "Pt", "Pt", "Pt", "Pt", "Pt", "P", "P", "P", "P", "In", "In", "In", "In", "In", "In", "P", "P", "P", "P", "P", "P", "In", "In", "In", "In", "In", "In", "P", "P", "P", "P", "P", "P", "In", "In", "In", "In", "In", "In", "P", "P", "P", "P", "P", "P", "In", "In", "In", "In", "In", "In", "P", "P", "P", "P", "P", "P", "In", "In", "In", "In", "In", "In", "P", "P", "P", "P", "P", "P", "In", "In", "In", "In", "In", "In", "P", "P", "P", "P", "P", "P", "In", "In", "In", "In", "In", "In", "P", "P", "P", "P", "P", "P", "In", "In", "In", "In", "In", "In", "P", "P", "P", "P", "P", "Pt", "Pt", "Pt", "Pt", "Pt", "Pt", "Pt", "Pt", "Pt", "Pt", "Si", "Si", "Si", "Si", "Si", "Si", "Si", "Si", "Si", "Si", "Pt", "Pt", "Pt", "Pt", "Pt", "Pt", "Pt", "Pt", "Pt", "Pt", "Si", "Si", "Si", "Si", "Si", "Si", "Si", "Si", "Si", "Si", "Pt", "Pt", "Pt", "Pt", "Pt", "Pt", "Pt", "Pt", "Pt", "Pt", "Si", "Si", "Si", "Si", "Si", "Si", "Si", "Si", "Si", "Si"], "cartesian_positions_angstrom": [[-5.837, 13.771, -15.869], [-0.837, 8.727, -15.801], [-8.324, 16.293, -15.702], [-3.359, 11.254, -15.792], [1.671, 6.281, -15.731], [-1.171, 5.863, -15.718], [-8.76, 13.483, -15.673], [-6.17, 10.857, -15.717], [1.316, 3.412, -15.601], [-3.702, 8.358, -15.659], [-8.342, 11.23, -14.872], [-3.416, 6.161, -14.668], [-0.922, 3.665, -14.579], [-5.88, 8.597, -14.629], [-10.884, 13.74, -14.506], [-7.459, 14.493, -13.829], [-5.002, 11.847, -13.761], [-0.138, 6.974, -13.752], [2.442, 4.319, -13.625], [-2.591, 9.094, -13.683], [-9.365, 9.958, -13.202], [-6.972, 7.184, -12.997], [-4.576, 4.981, -12.952], [-12.035, 12.488, -12.851], [-2.139, 2.353, -12.929], [-8.884, 12.725, -12.952], [-1.772, 5.409, -12.973], [-6.533, 10.187, -12.87], [0.705, 2.866, -12.807], [-4.035, 7.621, -12.494], [0.303, 5.046, -11.904], [-4.362, 9.857, -11.872], [-8.404, 14.696, -11.576], [-8.356, 11.047, -11.409], [-5.831, 6.296, -10.627], [-2.423, 6.282, -10.553], [1.776, 2.031, -10.498], [-2.06, 2.09, -10.268], [-6.331, 14.55, -10.144], [-6.137, 10.377, -10.048], [-2.045, 8.371, -9.052], [-2.143, 4.254, -8.916], [2.081, 4.119, -8.882], [-10.517, 12.587, -8.828], [-6.232, 8.184, -8.839], [-6.201, 12.494, -8.692], [-4.086, 12.484, -7.286], [-8.416, 12.546, -7.37], [-0.043, 8.331, -7.426], [-4.084, 8.325, -7.445], [4.114, 4.189, -7.346], [-0.026, 4.22, -7.429], [-8.342, 10.445, -5.903], [-8.348, 14.618, -5.888], [-4.166, 6.25, -5.935], [-4.162, 10.369, -5.896], [-0.013, 2.129, -5.917], [-0.009, 6.274, -5.913], [-6.262, 6.262, -4.428], [-6.262, 10.436, -4.428], [2.087, 6.262, -4.428], [-2.087, 6.262, -4.428], [-6.262, 14.611, -4.428], [-10.436, 14.611, -4.428], [-6.262, 8.349, -2.952], [-6.262, 12.524, -2.952], [-2.087, 4.174, -2.952], [-2.087, 8.349, -2.952], [-10.436, 12.524, -2.952], [2.087, 4.174, -2.952], [0.0, 8.349, -1.476], [-4.174, 8.349, -1.476], [4.174, 4.174, -1.476], [0.0, 4.174, -1.476], [-4.174, 12.524, -1.476], [-8.349, 12.524, -1.476], [-4.174, 6.262, 0.0], [-4.174, 10.436, 0.0], [0.0, 2.087, 0.0], [0.0, 6.262, 0.0], [-8.349, 10.436, 0.0], [-8.349, 14.611, 0.0], [2.087, 6.262, 1.476], [-2.087, 6.262, 1.476], [-6.262, 14.611, 1.476], [-10.436, 14.611, 1.476], [-2.087, 10.436, 1.476], [-6.262, 10.436, 1.476], [-2.087, 4.174, 2.952], [-2.087, 8.349, 2.952], [-10.436, 12.524, 2.952], [2.087, 4.174, 2.952], [-6.262, 8.349, 2.952], [-6.262, 12.524, 2.952], [4.174, 4.174, 4.428], [0.0, 4.174, 4.428], [-4.174, 12.524, 4.428], [-8.349, 12.524, 4.428], [0.0, 8.349, 4.428], [-4.174, 8.349, 4.428], [-0.058, 2.103, 5.889], [-0.054, 6.287, 5.923], [-8.304, 10.414, 5.892], [-8.331, 14.604, 5.892], [-4.18, 6.26, 5.951], [-4.112, 10.424, 5.918], [-6.221, 14.577, 7.335], [-10.468, 14.599, 7.287], [-2.075, 10.358, 7.481], [-6.207, 10.338, 7.345], [2.033, 6.411, 7.377], [-2.108, 6.351, 7.464], [2.009, 4.219, 8.672], [-10.393, 12.509, 8.746], [-6.255, 12.443, 8.777], [-6.12, 8.312, 8.909], [-2.216, 4.287, 8.973], [-2.128, 8.336, 9.117], [-4.135, 12.411, 10.142], [4.104, 4.135, 10.06], [-0.012, 4.329, 10.239], [-8.297, 12.592, 10.282], [-4.236, 4.563, 10.678], [-4.236, 7.918, 10.707], [0.438, 2.056, 11.393], [-9.034, 10.437, 11.523], [-8.466, 14.702, 11.708], [-3.647, 10.617, 11.961], [1.195, 5.884, 12.086], [-5.604, 6.132, 12.635], [-8.133, 8.622, 12.984], [-3.358, 3.816, 13.08], [-10.699, 11.0, 13.098], [-5.132, 9.039, 13.088], [-2.953, 6.622, 13.065], [-10.442, 14.174, 13.05], [-0.383, 4.236, 13.08], [-0.835, 1.336, 13.18], [-7.891, 11.434, 13.291], [-2.878, 8.813, 13.8], [-5.606, 11.24, 13.853], [-0.778, 6.409, 13.885], [1.785, 3.837, 13.988], [-8.21, 13.679, 13.997], [-6.497, 7.895, 14.716], [-11.609, 12.869, 14.737], [-1.633, 3.013, 14.81], [-4.083, 5.456, 14.809], [-9.1, 10.34, 14.962], [-2.108, 9.908, 15.776], [-4.563, 12.33, 15.809], [0.358, 7.394, 15.856], [-7.154, 14.907, 15.856], [2.88, 4.92, 15.854], [-9.991, 14.498, 15.826], [-4.964, 9.52, 15.905], [0.016, 4.521, 15.909], [-2.475, 7.036, 15.956], [-7.464, 11.998, 15.976], [-4.677, 7.312, 16.846], [-7.135, 9.77, 16.846], [-9.673, 12.32, 16.853], [0.353, 2.325, 16.825], [-2.186, 4.835, 16.864], [-3.798, 10.615, 17.716], [-6.29, 13.128, 17.715], [-8.828, 15.652, 17.654], [1.187, 5.658, 17.703], [-1.31, 8.134, 17.75], [-5.765, 6.154, 18.686], [-8.256, 8.652, 18.653], [-10.777, 11.163, 18.662], [-0.748, 1.16, 18.633], [-3.259, 3.668, 18.696], [-5.407, 8.996, 18.743], [-7.912, 11.51, 18.76], [-10.415, 14.032, 18.683], [-0.407, 4.043, 18.759], [-2.913, 6.518, 18.822], [-3.209, 8.738, 19.752], [-5.707, 11.213, 19.697], [-8.227, 13.728, 19.691], [1.798, 3.714, 19.675], [-0.712, 6.264, 19.767], [-6.566, 7.928, 20.582], [-9.078, 10.414, 20.581], [-11.548, 12.917, 20.526], [-1.576, 2.96, 20.573], [-4.052, 5.444, 20.669]]}, "structure_relaxed_in_r2scan": {"lattice_angstrom": [[4.174, 4.174, 0.0], [-12.523, 12.523, 0.0], [-3.714, 3.719, 37.247]], "species": ["Pt", "Pt", "Pt", "Pt", "Pt", "Pt", "Pt", "Pt", "Pt", "Pt", "Si", "Si", "Si", "Si", "Si", "Si", "Si", "Si", "Si", "Si", "Pt", "Pt", "Pt", "Pt", "Pt", "Pt", "Pt", "Pt", "Pt", "Pt", "P", "P", "P", "P", "In", "In", "In", "In", "In", "In", "P", "P", "P", "P", "P", "P", "In", "In", "In", "In", "In", "In", "P", "P", "P", "P", "P", "P", "In", "In", "In", "In", "In", "In", "P", "P", "P", "P", "P", "P", "In", "In", "In", "In", "In", "In", "P", "P", "P", "P", "P", "P", "In", "In", "In", "In", "In", "In", "P", "P", "P", "P", "P", "P", "In", "In", "In", "In", "In", "In", "P", "P", "P", "P", "P", "P", "In", "In", "In", "In", "In", "In", "P", "P", "P", "P", "P", "P", "In", "In", "In", "In", "In", "In", "P", "P", "P", "P", "P", "Pt", "Pt", "Pt", "Pt", "Pt", "Pt", "Pt", "Pt", "Pt", "Pt", "Si", "Si", "Si", "Si", "Si", "Si", "Si", "Si", "Si", "Si", "Pt", "Pt", "Pt", "Pt", "Pt", "Pt", "Pt", "Pt", "Pt", "Pt", "Si", "Si", "Si", "Si", "Si", "Si", "Si", "Si", "Si", "Si", "Pt", "Pt", "Pt", "Pt", "Pt", "Pt", "Pt", "Pt", "Pt", "Pt", "Si", "Si", "Si", "Si", "Si", "Si", "Si", "Si", "Si", "Si"], "cartesian_positions_angstrom": [[-5.882, 13.751, -15.831], [-0.91, 8.706, -15.793], [-8.376, 16.289, -15.729], [-3.41, 11.248, -15.775], [1.587, 6.275, -15.761], [-1.264, 5.824, -15.745], [-8.807, 13.432, -15.676], [-6.216, 10.818, -15.699], [1.226, 3.38, -15.59], [-3.772, 8.307, -15.621], [-8.371, 11.206, -14.814], [-3.472, 6.125, -14.663], [-0.985, 3.631, -14.541], [-5.925, 8.562, -14.61], [-10.922, 13.719, -14.494], [-7.464, 14.456, -13.844], [-5.046, 11.816, -13.74], [-0.162, 6.936, -13.798], [2.372, 4.248, -13.601], [-2.608, 9.083, -13.677], [-9.375, 9.917, -13.15], [-7.018, 7.152, -12.982], [-4.588, 4.931, -12.955], [-12.114, 12.421, -12.907], [-2.198, 2.286, -12.965], [-8.91, 12.755, -12.93], [-1.779, 5.417, -12.988], [-6.509, 10.149, -12.827], [0.684, 2.808, -12.77], [-4.013, 7.591, -12.461], [0.257, 4.983, -11.843], [-4.353, 9.816, -11.787], [-8.404, 14.71, -11.52], [-8.322, 11.062, -11.425], [-5.859, 6.316, -10.614], [-2.388, 6.319, -10.561], [1.814, 2.099, -10.45], [-2.033, 2.104, -10.318], [-6.302, 14.534, -10.17], [-6.136, 10.376, -10.015], [-2.01, 8.388, -9.033], [-2.117, 4.266, -8.937], [2.093, 4.177, -8.852], [-10.496, 12.58, -8.85], [-6.235, 8.186, -8.818], [-6.18, 12.502, -8.69], [-4.083, 12.491, -7.262], [-8.402, 12.558, -7.386], [-0.001, 8.341, -7.422], [-4.069, 8.339, -7.449], [4.147, 4.19, -7.348], [-0.023, 4.245, -7.421], [-8.338, 10.463, -5.897], [-8.344, 14.621, -5.886], [-4.158, 6.264, -5.932], [-4.159, 10.372, -5.885], [-0.006, 2.137, -5.919], [-0.005, 6.293, -5.903], [-6.262, 6.262, -4.428], [-6.262, 10.436, -4.428], [2.087, 6.262, -4.428], [-2.087, 6.262, -4.428], [-6.262, 14.611, -4.428], [-10.436, 14.611, -4.428], [-6.262, 8.349, -2.952], [-6.262, 12.524, -2.952], [-2.087, 4.174, -2.952], [-2.087, 8.349, -2.952], [-10.436, 12.524, -2.952], [2.087, 4.174, -2.952], [0.0, 8.349, -1.476], [-4.174, 8.349, -1.476], [4.174, 4.174, -1.476], [0.0, 4.174, -1.476], [-4.174, 12.524, -1.476], [-8.349, 12.524, -1.476], [-4.174, 6.262, 0.0], [-4.174, 10.436, 0.0], [0.0, 2.087, 0.0], [0.0, 6.262, 0.0], [-8.349, 10.436, 0.0], [-8.349, 14.611, 0.0], [2.087, 6.262, 1.476], [-2.087, 6.262, 1.476], [-6.262, 14.611, 1.476], [-10.436, 14.611, 1.476], [-2.087, 10.436, 1.476], [-6.262, 10.436, 1.476], [-2.087, 4.174, 2.952], [-2.087, 8.349, 2.952], [-10.436, 12.524, 2.952], [2.087, 4.174, 2.952], [-6.262, 8.349, 2.952], [-6.262, 12.524, 2.952], [4.174, 4.174, 4.428], [0.0, 4.174, 4.428], [-4.174, 12.524, 4.428], [-8.349, 12.524, 4.428], [0.0, 8.349, 4.428], [-4.174, 8.349, 4.428], [-0.054, 2.099, 5.897], [-0.052, 6.284, 5.92], [-8.313, 10.412, 5.891], [-8.334, 14.606, 5.901], [-4.195, 6.258, 5.941], [-4.116, 10.425, 5.909], [-6.219, 14.563, 7.352], [-10.468, 14.598, 7.312], [-2.085, 10.343, 7.482], [-6.208, 10.34, 7.338], [2.028, 6.418, 7.391], [-2.116, 6.318, 7.454], [1.972, 4.231, 8.693], [-10.342, 12.495, 8.766], [-6.262, 12.429, 8.795], [-6.108, 8.313, 8.889], [-2.256, 4.281, 9.001], [-2.141, 8.302, 9.094], [-4.121, 12.396, 10.109], [4.123, 4.101, 9.984], [-0.058, 4.344, 10.277], [-8.267, 12.553, 10.363], [-4.301, 4.56, 10.713], [-4.236, 7.921, 10.697], [0.418, 2.03, 11.328], [-9.069, 10.373, 11.548], [-8.486, 14.728, 11.68], [-3.661, 10.587, 11.887], [1.212, 5.892, 12.052], [-5.637, 6.117, 12.621], [-8.129, 8.572, 12.951], [-3.372, 3.803, 13.101], [-10.766, 11.027, 13.079], [-5.132, 9.044, 13.075], [-2.955, 6.617, 13.043], [-10.467, 14.228, 12.978], [-0.381, 4.319, 13.145], [-0.813, 1.361, 13.126], [-7.887, 11.425, 13.255], [-2.896, 8.809, 13.782], [-5.611, 11.246, 13.829], [-0.799, 6.463, 13.922], [1.789, 3.853, 13.958], [-8.227, 13.658, 13.986], [-6.5, 7.895, 14.698], [-11.6, 12.891, 14.696], [-1.629, 3.021, 14.798], [-4.078, 5.477, 14.796], [-9.121, 10.349, 14.918], [-2.088, 9.914, 15.749], [-4.581, 12.349, 15.798], [0.375, 7.441, 15.885], [-7.156, 14.92, 15.828], [2.878, 4.943, 15.812], [-10.018, 14.542, 15.776], [-4.997, 9.529, 15.888], [0.007, 4.534, 15.956], [-2.448, 7.03, 15.917], [-7.489, 12.009, 15.938], [-4.661, 7.334, 16.848], [-7.151, 9.795, 16.819], [-9.69, 12.37, 16.826], [0.363, 2.33, 16.834], [-2.17, 4.865, 16.906], [-3.789, 10.629, 17.667], [-6.293, 13.162, 17.654], [-8.829, 15.659, 17.618], [1.226, 5.668, 17.698], [-1.31, 8.147, 17.728], [-5.777, 6.162, 18.668], [-8.263, 8.658, 18.617], [-10.763, 11.164, 18.626], [-0.732, 1.151, 18.628], [-3.26, 3.658, 18.691], [-5.396, 9.01, 18.723], [-7.905, 11.534, 18.72], [-10.404, 14.041, 18.694], [-0.395, 4.046, 18.764], [-2.92, 6.522, 18.8], [-3.218, 8.734, 19.749], [-5.726, 11.228, 19.685], [-8.214, 13.742, 19.689], [1.802, 3.711, 19.701], [-0.732, 6.274, 19.776], [-6.601, 7.958, 20.541], [-9.101, 10.445, 20.526], [-11.556, 12.944, 20.516], [-1.578, 2.979, 20.571], [-4.082, 5.478, 20.636]]}}, {"contact_face": "(010)", "contact_strains_percent": [5.2, -0.7], "area_angstrom2": 69.7, "formula": "In32P32Pt32Si31", "electron_barrier_eV": 0.57, "hole_barrier_eV": 0.76, "interface_energy_J_per_m2": 0.74, "rough_electron_barriers_at_the_semiconductors_upper_and_lower_faces_from_the_field_in_its_middle_eV": [0.66, 0.49], "k_mesh": [4, 4, 1], "largest_force_eV_per_angstrom": 0.099, "relaxation_settled": true, "thickest_mixed_layer_angstrom": 0.0, "contact_atoms": 63, "contact_atoms_over_3.6_angstrom_from_the_semiconductors": 43, "structure_from_the_learned_potential": {"lattice_angstrom": [[8.349, 0.0, 0.0], [0.0, 8.349, 0.0], [4.185, -4.216, 37.533]], "species": ["Pt", "Pt", "Si", "Si", "Si", "Si", "Pt", "Pt", "Pt", "Pt", "Si", "Si", "Si", "Si", "Pt", "Pt", "P", "P", "In", "In", "In", "In", "P", "P", "P", "P", "In", "In", "In", "In", "P", "P", "P", "P", "In", "In", "In", "In", "P", "P", "P", "P", "In", "In", "In", "In", "P", "P", "P", "P", "In", "In", "In", "In", "P", "P", "P", "P", "In", "In", "In", "In", "P", "P", "P", "P", "In", "In", "In", "In", "P", "P", "P", "P", "In", "In", "In", "In", "P", "P", "Pt", "Pt", "Si", "Si", "Si", "Pt", "Pt", "Si", "Pt", "Si", "Si", "Si", "Pt", "Pt", "Pt", "Pt", "Pt", "Si", "Si", "Si", "Si", "Pt", "Pt", "Si", "Si", "Pt", "Pt", "Si", "Si", "Pt", "Pt", "Pt", "Pt", "Si", "Si", "Si", "Si", "Pt", "Pt", "Si", "Si", "Pt", "Pt", "Si", "Si", "Pt", "Pt"], "cartesian_positions_angstrom": [[4.15, 1.856, -14.715], [8.324, 6.037, -14.708], [1.795, 1.079, -14.477], [5.968, 5.258, -14.47], [6.622, 1.699, -14.333], [2.446, 5.875, -14.333], [1.615, 3.504, -14.176], [5.79, 7.681, -14.172], [5.755, 3.482, -12.922], [1.581, 7.659, -12.92], [3.868, 0.216, -12.855], [8.043, 4.389, -12.852], [7.578, 8.017, -12.682], [3.402, 3.842, -12.685], [4.073, 6.123, -12.415], [8.248, 1.949, -12.414], [8.312, 6.195, -11.442], [4.138, 2.021, -11.445], [5.832, 6.231, -10.372], [1.659, 2.056, -10.371], [2.373, 6.28, -10.304], [6.547, 2.107, -10.304], [6.257, 8.323, -8.88], [2.084, 4.148, -8.88], [2.107, 0.017, -8.842], [6.281, 4.192, -8.842], [4.172, 4.134, -7.395], [4.193, 8.387, -7.376], [0.019, 4.212, -7.376], [-0.003, 8.308, -7.395], [4.176, 6.256, -5.932], [4.176, 2.09, -5.881], [0.002, 6.265, -5.881], [0.001, 2.081, -5.933], [6.262, 2.087, -4.428], [6.262, 6.262, -4.428], [2.087, 2.087, -4.428], [2.087, 6.262, -4.428], [6.262, 4.174, -2.952], [6.262, 0.0, -2.952], [2.087, 4.174, -2.952], [2.087, 0.0, -2.952], [0.0, 8.349, -1.476], [0.0, 4.174, -1.476], [4.174, 8.349, -1.476], [4.174, 4.174, -1.476], [0.0, 2.087, 0.0], [0.0, 6.262, 0.0], [4.174, 2.087, 0.0], [4.174, 6.262, 0.0], [2.087, 6.262, 1.476], [2.087, 2.087, 1.476], [6.262, 6.262, 1.476], [6.262, 2.087, 1.476], [2.087, 0.0, 2.952], [2.087, 4.174, 2.952], [6.262, 0.0, 2.952], [6.262, 4.174, 2.952], [4.174, 4.174, 4.428], [4.174, 8.349, 4.428], [0.0, 4.174, 4.428], [0.0, 0.0, 4.428], [4.179, 6.258, 5.867], [4.165, 2.089, 5.928], [0.0, 6.257, 5.924], [0.013, 2.091, 5.887], [6.295, 2.101, 7.374], [6.222, 6.252, 7.38], [2.055, 2.116, 7.422], [2.131, 6.245, 7.371], [6.197, 0.009, 8.821], [2.014, 8.328, 8.833], [2.158, 4.203, 8.895], [6.259, 4.169, 8.87], [0.017, 4.525, 10.303], [8.251, 7.917, 10.307], [4.096, 0.181, 10.315], [4.24, 3.868, 10.471], [8.347, 2.029, 11.362], [4.211, 6.214, 11.607], [8.316, 6.231, 12.406], [4.088, 1.975, 12.39], [1.81, 1.266, 12.609], [2.29, 5.933, 12.706], [6.537, 1.667, 12.73], [5.699, 7.756, 12.73], [1.424, 3.637, 12.821], [7.843, 4.481, 14.037], [1.547, 7.832, 14.133], [7.444, 7.904, 14.265], [3.924, 0.253, 14.222], [3.298, 3.767, 14.288], [5.71, 3.428, 14.264], [4.068, 6.102, 14.44], [8.239, 1.949, 14.575], [8.344, 6.044, 15.835], [4.101, 1.876, 16.013], [1.774, 1.063, 16.006], [5.965, 5.207, 15.914], [6.529, 1.68, 16.158], [2.447, 5.853, 16.14], [1.625, 3.529, 16.178], [5.779, 7.64, 16.148], [8.06, 4.427, 17.661], [3.864, 0.188, 17.743], [1.491, 7.724, 17.677], [5.683, 3.603, 17.694], [3.255, 3.774, 17.891], [7.417, 7.934, 17.868], [8.232, 1.98, 17.909], [4.083, 6.14, 17.973], [8.343, 6.027, 19.421], [4.173, 1.848, 19.43], [1.79, 1.033, 19.475], [5.988, 5.228, 19.491], [6.619, 1.675, 19.656], [2.423, 5.836, 19.668], [1.618, 3.456, 19.7], [5.792, 7.656, 19.711], [8.043, 4.336, 21.179], [3.862, 0.168, 21.19], [1.512, 7.741, 21.187], [5.688, 3.569, 21.179], [3.229, 3.745, 21.446], [7.408, 7.927, 21.452], [8.285, 1.935, 21.481], [4.104, 6.109, 21.475]]}, "structure_relaxed_in_r2scan": {"lattice_angstrom": [[8.349, 0.0, 0.0], [0.0, 8.349, 0.0], [4.17, -4.158, 37.608]], "species": ["Pt", "Pt", "Si", "Si", "Si", "Si", "Pt", "Pt", "Pt", "Pt", "Si", "Si", "Si", "Si", "Pt", "Pt", "P", "P", "In", "In", "In", "In", "P", "P", "P", "P", "In", "In", "In", "In", "P", "P", "P", "P", "In", "In", "In", "In", "P", "P", "P", "P", "In", "In", "In", "In", "P", "P", "P", "P", "In", "In", "In", "In", "P", "P", "P", "P", "In", "In", "In", "In", "P", "P", "P", "P", "In", "In", "In", "In", "P", "P", "P", "P", "In", "In", "In", "In", "P", "P", "Pt", "Pt", "Si", "Si", "Si", "Pt", "Pt", "Si", "Pt", "Si", "Si", "Si", "Pt", "Pt", "Pt", "Pt", "Pt", "Si", "Si", "Si", "Si", "Pt", "Pt", "Si", "Si", "Pt", "Pt", "Si", "Si", "Pt", "Pt", "Pt", "Pt", "Si", "Si", "Si", "Si", "Pt", "Pt", "Si", "Si", "Pt", "Pt", "Si", "Si", "Pt", "Pt"], "cartesian_positions_angstrom": [[4.136, 1.804, -14.782], [8.32, 5.973, -14.781], [1.779, 1.076, -14.544], [5.951, 5.25, -14.551], [6.64, 1.685, -14.364], [2.472, 5.857, -14.363], [1.657, 3.513, -14.179], [5.833, 7.689, -14.188], [5.768, 3.481, -12.997], [1.594, 7.652, -12.994], [3.877, 0.22, -12.879], [8.05, 4.393, -12.876], [7.614, 8.054, -12.714], [3.44, 3.876, -12.709], [4.057, 6.153, -12.404], [8.23, 1.98, -12.402], [8.294, 6.204, -11.473], [4.124, 2.025, -11.469], [5.803, 6.243, -10.348], [1.628, 2.068, -10.347], [2.35, 6.281, -10.306], [6.525, 2.103, -10.302], [6.262, 8.331, -8.869], [2.085, 4.16, -8.872], [2.101, 0.018, -8.844], [6.273, 4.192, -8.845], [4.171, 4.134, -7.385], [4.191, 8.391, -7.371], [0.014, 4.217, -7.372], [-0.002, 8.308, -7.383], [4.174, 6.259, -5.929], [4.175, 2.092, -5.879], [0.0, 6.265, -5.878], [0.0, 2.085, -5.929], [6.262, 2.087, -4.428], [6.262, 6.262, -4.428], [2.087, 2.087, -4.428], [2.087, 6.262, -4.428], [6.262, 4.174, -2.952], [6.262, 0.0, -2.952], [2.087, 4.174, -2.952], [2.087, 0.0, -2.952], [0.0, 8.349, -1.476], [0.0, 4.174, -1.476], [4.174, 8.349, -1.476], [4.174, 4.174, -1.476], [0.0, 2.087, 0.0], [0.0, 6.262, 0.0], [4.174, 2.087, 0.0], [4.174, 6.262, 0.0], [2.087, 6.262, 1.476], [2.087, 2.087, 1.476], [6.262, 6.262, 1.476], [6.262, 2.087, 1.476], [2.087, 0.0, 2.952], [2.087, 4.174, 2.952], [6.262, 0.0, 2.952], [6.262, 4.174, 2.952], [4.174, 4.174, 4.428], [4.174, 8.349, 4.428], [0.0, 4.174, 4.428], [0.0, 0.0, 4.428], [4.173, 6.258, 5.867], [4.16, 2.088, 5.923], [-0.002, 6.256, 5.924], [0.012, 2.089, 5.884], [6.294, 2.099, 7.357], [6.215, 6.244, 7.369], [2.051, 2.097, 7.412], [2.132, 6.236, 7.37], [6.187, 0.007, 8.805], [2.015, 8.315, 8.851], [2.158, 4.182, 8.887], [6.256, 4.164, 8.868], [0.021, 4.496, 10.286], [8.226, 7.883, 10.289], [4.105, 0.18, 10.312], [4.235, 3.856, 10.459], [8.334, 2.008, 11.361], [4.213, 6.198, 11.624], [8.292, 6.207, 12.399], [4.082, 1.963, 12.4], [1.804, 1.29, 12.622], [2.275, 5.969, 12.685], [6.522, 1.661, 12.719], [5.722, 7.745, 12.732], [1.425, 3.664, 12.824], [7.875, 4.483, 14.076], [1.548, 7.848, 14.138], [7.456, 7.872, 14.272], [3.943, 0.213, 14.226], [3.3, 3.761, 14.284], [5.729, 3.452, 14.231], [4.065, 6.096, 14.461], [8.222, 1.947, 14.568], [8.346, 6.022, 15.856], [4.087, 1.864, 15.94], [1.758, 1.09, 16.009], [5.954, 5.246, 15.893], [6.541, 1.728, 16.193], [2.436, 5.877, 16.151], [1.637, 3.541, 16.223], [5.814, 7.678, 16.181], [8.056, 4.404, 17.67], [3.888, 0.21, 17.718], [1.516, 7.754, 17.661], [5.672, 3.631, 17.641], [3.258, 3.763, 17.937], [7.43, 7.927, 17.917], [8.234, 1.973, 17.984], [4.066, 6.143, 17.998], [8.337, 6.003, 19.399], [4.173, 1.83, 19.431], [1.78, 1.036, 19.484], [5.964, 5.232, 19.484], [6.608, 1.687, 19.699], [2.426, 5.852, 19.71], [1.664, 3.46, 19.773], [5.802, 7.666, 19.762], [8.061, 4.347, 21.181], [3.869, 0.159, 21.202], [1.515, 7.751, 21.193], [5.709, 3.587, 21.189], [3.251, 3.77, 21.503], [7.405, 7.951, 21.494], [8.278, 1.954, 21.536], [4.109, 6.119, 21.541]]}}, {"contact_face": "(100)", "contact_strains_percent": [2.6, -5.1], "area_angstrom2": 104.6, "formula": "In62P55Pt50Si40", "electron_barrier_eV": 0.46, "hole_barrier_eV": 0.88, "interface_energy_J_per_m2": 0.63, "k_mesh": [4, 2, 1], "largest_force_eV_per_angstrom": 0.085, "relaxation_settled": true, "thickest_mixed_layer_angstrom": 0.0, "contact_atoms": 90, "contact_atoms_over_3.6_angstrom_from_the_semiconductors": 59, "structure_from_the_learned_potential": {"lattice_angstrom": [[4.174, 8.349, 0.0], [-8.349, 8.349, 0.0], [3.176, -0.352, 42.228]], "species": ["Pt", "Pt", "Pt", "Pt", "Pt", "Pt", "Pt", "Pt", "Pt", "Pt", "Si", "Si", "Si", "Si", "Si", "Si", "Si", "Si", "Si", "Si", "Pt", "Pt", "Pt", "Pt", "Pt", "Pt", "Pt", "Pt", "Pt", "Pt", "P", "In", "In", "In", "In", "In", "In", "In", "P", "P", "P", "P", "P", "P", "In", "In", "In", "In", "In", "In", "P", "P", "P", "P", "P", "P", "In", "In", "In", "In", "In", "In", "P", "P", "P", "P", "P", "P", "In", "In", "In", "In", "In", "In", "P", "P", "P", "P", "P", "P", "In", "In", "In", "In", "In", "In", "P", "P", "P", "P", "P", "P", "In", "In", "In", "In", "In", "In", "P", "P", "P", "P", "P", "P", "In", "In", "In", "In", "In", "In", "P", "P", "P", "P", "P", "P", "In", "In", "In", "In", "In", "In", "P", "P", "P", "P", "P", "P", "In", "In", "In", "In", "In", "In", "P", "P", "P", "P", "P", "P", "In", "In", "In", "In", "In", "In", "In", "Pt", "Pt", "Pt", "Pt", "Pt", "Pt", "Pt", "Pt", "Pt", "Pt", "Si", "Si", "Si", "Si", "Si", "Si", "Si", "Si", "Si", "Si", "Pt", "Pt", "Pt", "Pt", "Pt", "Pt", "Pt", "Pt", "Pt", "Pt", "Si", "Si", "Si", "Si", "Si", "Si", "Si", "Si", "Si", "Si", "Pt", "Pt", "Pt", "Pt", "Pt", "Pt", "Pt", "Pt", "Pt", "Pt", "Si", "Si", "Si", "Si", "Si", "Si", "Si", "Si", "Si", "Si"], "cartesian_positions_angstrom": [[-3.019, 6.833, -18.381], [-3.85, 10.172, -18.369], [-4.712, 13.51, -18.36], [-1.127, 9.146, -18.381], [-0.346, 5.786, -18.328], [-2.178, 3.489, -18.304], [2.836, 8.502, -18.294], [-1.963, 12.466, -18.286], [0.504, 2.476, -18.242], [-7.011, 7.47, -18.187], [0.681, 7.861, -17.263], [-6.057, 9.524, -17.183], [-0.113, 11.202, -17.174], [-5.258, 6.174, -17.142], [1.393, 4.531, -17.106], [-3.452, 12.017, -16.423], [-2.55, 8.585, -16.433], [-4.31, 15.483, -16.223], [-1.691, 5.518, -16.251], [-0.89, 2.093, -16.189], [-0.442, 9.327, -15.649], [-5.17, 13.368, -15.574], [0.486, 6.166, -15.574], [-4.277, 9.95, -15.581], [-3.604, 6.683, -15.575], [1.328, 2.678, -15.496], [-1.273, 12.609, -15.49], [-2.61, 3.513, -15.468], [2.264, 8.457, -15.439], [-6.326, 7.846, -15.373], [-2.15, 10.543, -14.538], [-3.004, 13.983, -13.965], [-0.367, 4.128, -13.705], [0.045, 0.338, -13.53], [-5.256, 11.682, -13.524], [-4.5, 8.158, -13.354], [0.486, 8.332, -13.336], [-3.941, 4.14, -13.215], [0.009, 6.184, -12.003], [-0.055, 2.258, -11.856], [-4.043, 14.905, -11.838], [0.039, 10.366, -11.779], [-4.127, 6.204, -11.73], [-4.333, 10.213, -11.723], [2.106, 6.191, -10.488], [-2.102, 10.434, -10.401], [-1.979, 6.29, -10.358], [2.096, 10.437, -10.294], [-6.238, 6.308, -10.265], [-6.386, 10.408, -10.247], [2.101, 8.278, -8.917], [-2.101, 12.508, -8.885], [-2.081, 8.367, -8.874], [2.087, 4.197, -8.87], [-2.062, 4.2, -8.854], [-6.284, 8.35, -8.757], [-0.05, -0.028, -7.351], [0.006, 4.197, -7.368], [0.02, 8.354, -7.413], [0.001, 12.521, -7.402], [-4.152, 8.354, -7.362], [-4.175, 12.516, -7.393], [-0.003, 2.088, -5.91], [0.002, 6.283, -5.903], [0.007, 10.433, -5.919], [-4.174, 6.252, -5.908], [-4.17, 10.442, -5.9], [-4.178, 14.585, -5.892], [-6.262, 6.262, -4.428], [-6.262, 10.436, -4.428], [2.087, 6.262, -4.428], [-2.087, 2.087, -4.428], [-2.087, 6.262, -4.428], [-2.087, 10.436, -4.428], [-6.262, 8.349, -2.952], [2.087, 4.174, -2.952], [2.087, 8.349, -2.952], [-2.087, 4.174, -2.952], [-2.087, 8.349, -2.952], [-2.087, 12.524, -2.952], [0.0, 12.524, -1.476], [-4.174, 8.349, -1.476], [-4.174, 12.524, -1.476], [0.0, 0.0, -1.476], [0.0, 4.174, -1.476], [0.0, 8.349, -1.476], [-4.174, 6.262, 0.0], [-4.174, 10.436, 0.0], [-4.174, 14.611, 0.0], [0.0, 2.087, 0.0], [0.0, 6.262, 0.0], [0.0, 10.436, 0.0], [-2.087, 2.087, 1.476], [-2.087, 6.262, 1.476], [-2.087, 10.436, 1.476], [-2.087, 14.611, 1.476], [-6.262, 10.436, 1.476], [2.087, 6.262, 1.476], [-2.087, 4.174, 2.952], [-2.087, 8.349, 2.952], [-2.087, 12.524, 2.952], [-6.262, 8.349, 2.952], [2.087, 4.174, 2.952], [2.087, 8.349, 2.952], [0.0, 0.0, 4.428], [0.0, 4.174, 4.428], [0.0, 8.349, 4.428], [-4.174, 4.174, 4.428], [-4.174, 8.349, 4.428], [-4.174, 12.524, 4.428], [-0.01, 2.084, 5.908], [-0.019, 6.263, 5.905], [-0.022, 10.435, 5.904], [-4.176, 6.257, 5.91], [-4.128, 10.436, 5.894], [-4.172, 14.614, 5.909], [-2.086, 14.584, 7.395], [-6.23, 10.447, 7.32], [2.074, 6.281, 7.365], [-2.117, 2.087, 7.374], [-2.099, 6.278, 7.404], [-2.075, 10.423, 7.433], [-6.138, 8.375, 8.787], [2.051, 4.174, 8.802], [-2.148, 4.171, 8.846], [2.059, 8.351, 8.862], [-2.166, 12.508, 8.911], [-2.033, 8.337, 8.941], [-8.268, 8.41, 10.147], [-0.03, 4.151, 10.267], [-0.054, 12.523, 10.348], [-4.31, 12.475, 10.384], [-4.134, 8.385, 10.41], [0.046, 8.339, 10.48], [-3.942, 14.692, 11.609], [0.025, 2.06, 11.729], [-4.166, 6.259, 11.849], [0.004, 6.116, 11.887], [-0.039, 10.478, 11.9], [-4.298, 10.437, 11.965], [-2.018, 2.314, 13.29], [-2.136, 5.986, 13.368], [-2.158, 10.842, 13.378], [-6.19, 6.247, 13.438], [3.185, 7.462, 13.476], [-6.414, 10.035, 13.532], [1.204, 5.023, 13.921], [-7.231, 8.037, 15.303], [-2.371, 3.974, 15.41], [-2.187, 12.777, 15.409], [0.373, 2.92, 15.469], [-4.102, 10.6, 15.485], [2.493, 9.038, 15.505], [-4.975, 13.974, 15.524], [-3.217, 7.286, 15.564], [-0.578, 6.36, 15.636], [-1.422, 9.608, 15.676], [-4.24, 5.238, 16.066], [-5.061, 8.553, 16.098], [0.724, 10.385, 16.259], [-5.827, 11.909, 16.307], [1.611, 6.99, 16.323], [-3.159, 14.499, 16.966], [-0.707, 4.455, 17.087], [0.102, 1.129, 17.094], [-2.441, 11.131, 17.19], [-1.593, 7.83, 17.254], [-6.44, 8.181, 18.13], [-1.422, 13.237, 18.155], [-2.9, 3.827, 18.236], [1.061, 3.186, 18.264], [2.115, 8.825, 18.279], [-4.599, 10.508, 18.334], [0.227, 6.519, 18.328], [-5.407, 13.835, 18.305], [-0.598, 9.893, 18.341], [-3.752, 7.188, 18.353], [-4.454, 15.856, 19.176], [-1.15, 2.518, 19.216], [-2.005, 5.841, 19.241], [-2.841, 9.198, 19.28], [-3.639, 12.541, 19.207], [-6.193, 9.999, 20.062], [1.341, 5.0, 20.058], [0.505, 8.346, 20.063], [-0.324, 11.712, 20.041], [-5.367, 6.664, 20.047], [-7.131, 7.973, 21.028], [0.384, 2.974, 21.07], [-0.453, 6.3, 21.07], [-1.277, 9.645, 21.088], [-2.118, 12.975, 21.027], [2.711, 9.03, 21.08], [-2.313, 4.02, 21.114], [-3.16, 7.338, 21.181], [-3.981, 10.679, 21.163], [-4.803, 14.034, 21.102], [1.76, 6.976, 22.094], [0.93, 10.323, 22.099], [-4.1, 5.302, 22.14], [-4.944, 8.639, 22.141], [-5.762, 11.984, 22.125], [0.102, 1.124, 22.925], [-0.761, 4.45, 22.958], [-1.625, 7.78, 22.975], [-2.458, 11.139, 22.973], [-3.284, 14.477, 22.95]]}, "structure_relaxed_in_r2scan": {"lattice_angstrom": [[4.174, 8.349, 0.0], [-8.349, 8.349, 0.0], [3.188, -0.347, 42.193]], "species": ["Pt", "Pt", "Pt", "Pt", "Pt", "Pt", "Pt", "Pt", "Pt", "Pt", "Si", "Si", "Si", "Si", "Si", "Si", "Si", "Si", "Si", "Si", "Pt", "Pt", "Pt", "Pt", "Pt", "Pt", "Pt", "Pt", "Pt", "Pt", "P", "In", "In", "In", "In", "In", "In", "In", "P", "P", "P", "P", "P", "P", "In", "In", "In", "In", "In", "In", "P", "P", "P", "P", "P", "P", "In", "In", "In", "In", "In", "In", "P", "P", "P", "P", "P", "P", "In", "In", "In", "In", "In", "In", "P", "P", "P", "P", "P", "P", "In", "In", "In", "In", "In", "In", "P", "P", "P", "P", "P", "P", "In", "In", "In", "In", "In", "In", "P", "P", "P", "P", "P", "P", "In", "In", "In", "In", "In", "In", "P", "P", "P", "P", "P", "P", "In", "In", "In", "In", "In", "In", "P", "P", "P", "P", "P", "P", "In", "In", "In", "In", "In", "In", "P", "P", "P", "P", "P", "P", "In", "In", "In", "In", "In", "In", "In", "Pt", "Pt", "Pt", "Pt", "Pt", "Pt", "Pt", "Pt", "Pt", "Pt", "Si", "Si", "Si", "Si", "Si", "Si", "Si", "Si", "Si", "Si", "Pt", "Pt", "Pt", "Pt", "Pt", "Pt", "Pt", "Pt", "Pt", "Pt", "Si", "Si", "Si", "Si", "Si", "Si", "Si", "Si", "Si", "Si", "Pt", "Pt", "Pt", "Pt", "Pt", "Pt", "Pt", "Pt", "Pt", "Pt", "Si", "Si", "Si", "Si", "Si", "Si", "Si", "Si", "Si", "Si"], "cartesian_positions_angstrom": [[-3.011, 6.831, -18.395], [-3.863, 10.159, -18.399], [-4.734, 13.491, -18.348], [-1.114, 9.162, -18.402], [-0.324, 5.787, -18.355], [-2.179, 3.507, -18.294], [2.82, 8.517, -18.282], [-1.963, 12.486, -18.252], [0.508, 2.47, -18.22], [-7.005, 7.471, -18.144], [0.669, 7.899, -17.262], [-6.044, 9.526, -17.18], [-0.114, 11.224, -17.174], [-5.255, 6.18, -17.092], [1.413, 4.528, -17.134], [-3.444, 12.036, -16.373], [-2.547, 8.637, -16.476], [-4.304, 15.492, -16.172], [-1.71, 5.515, -16.356], [-0.888, 2.085, -16.168], [-0.469, 9.349, -15.651], [-5.174, 13.384, -15.582], [0.47, 6.161, -15.635], [-4.263, 9.958, -15.602], [-3.543, 6.74, -15.603], [1.325, 2.703, -15.506], [-1.261, 12.623, -15.463], [-2.574, 3.545, -15.493], [2.263, 8.45, -15.45], [-6.338, 7.876, -15.347], [-2.149, 10.555, -14.448], [-3.006, 13.996, -13.951], [-0.399, 4.085, -13.699], [-0.002, 0.289, -13.487], [-5.215, 11.673, -13.551], [-4.502, 8.166, -13.352], [0.5, 8.38, -13.33], [-3.912, 4.132, -13.211], [0.01, 6.191, -12.055], [-0.04, 2.246, -11.853], [-4.06, 14.886, -11.811], [0.047, 10.383, -11.76], [-4.13, 6.208, -11.741], [-4.348, 10.211, -11.714], [2.093, 6.168, -10.502], [-2.102, 10.43, -10.393], [-1.971, 6.297, -10.381], [2.107, 10.432, -10.281], [-6.239, 6.304, -10.263], [-6.393, 10.395, -10.23], [2.093, 8.26, -8.926], [-2.101, 12.506, -8.884], [-2.08, 8.36, -8.877], [2.074, 4.191, -8.866], [-2.058, 4.212, -8.865], [-6.283, 8.34, -8.748], [-0.055, -0.039, -7.354], [-0.0, 4.194, -7.364], [0.023, 8.352, -7.415], [0.007, 12.524, -7.409], [-4.15, 8.35, -7.361], [-4.18, 12.514, -7.396], [-0.007, 2.082, -5.912], [-0.0, 6.283, -5.901], [0.007, 10.436, -5.922], [-4.175, 6.251, -5.907], [-4.169, 10.442, -5.901], [-4.18, 14.58, -5.89], [-6.262, 6.262, -4.428], [-6.262, 10.436, -4.428], [2.087, 6.262, -4.428], [-2.087, 2.087, -4.428], [-2.087, 6.262, -4.428], [-2.087, 10.436, -4.428], [-6.262, 8.349, -2.952], [2.087, 4.174, -2.952], [2.087, 8.349, -2.952], [-2.087, 4.174, -2.952], [-2.087, 8.349, -2.952], [-2.087, 12.524, -2.952], [0.0, 12.524, -1.476], [-4.174, 8.349, -1.476], [-4.174, 12.524, -1.476], [0.0, 0.0, -1.476], [0.0, 4.174, -1.476], [0.0, 8.349, -1.476], [-4.174, 6.262, 0.0], [-4.174, 10.436, 0.0], [-4.174, 14.611, 0.0], [0.0, 2.087, 0.0], [0.0, 6.262, 0.0], [0.0, 10.436, 0.0], [-2.087, 2.087, 1.476], [-2.087, 6.262, 1.476], [-2.087, 10.436, 1.476], [-2.087, 14.611, 1.476], [-6.262, 10.436, 1.476], [2.087, 6.262, 1.476], [-2.087, 4.174, 2.952], [-2.087, 8.349, 2.952], [-2.087, 12.524, 2.952], [-6.262, 8.349, 2.952], [2.087, 4.174, 2.952], [2.087, 8.349, 2.952], [0.0, 0.0, 4.428], [0.0, 4.174, 4.428], [0.0, 8.349, 4.428], [-4.174, 4.174, 4.428], [-4.174, 8.349, 4.428], [-4.174, 12.524, 4.428], [-0.017, 2.084, 5.911], [-0.032, 6.262, 5.906], [-0.024, 10.437, 5.908], [-4.183, 6.256, 5.912], [-4.132, 10.438, 5.898], [-4.178, 14.615, 5.912], [-2.091, 14.583, 7.402], [-6.236, 10.445, 7.324], [2.063, 6.275, 7.361], [-2.122, 2.088, 7.385], [-2.11, 6.273, 7.412], [-2.077, 10.427, 7.442], [-6.142, 8.377, 8.796], [2.038, 4.174, 8.805], [-2.161, 4.171, 8.868], [2.031, 8.341, 8.86], [-2.18, 12.513, 8.927], [-2.051, 8.336, 8.946], [-8.29, 8.39, 10.122], [-0.036, 4.147, 10.279], [-0.068, 12.526, 10.376], [-4.331, 12.492, 10.394], [-4.142, 8.392, 10.428], [0.023, 8.325, 10.486], [-3.959, 14.702, 11.616], [-0.045, 2.035, 11.697], [-4.181, 6.283, 11.881], [0.015, 6.107, 11.927], [-0.083, 10.458, 11.914], [-4.34, 10.456, 11.991], [-2.076, 2.264, 13.298], [-2.149, 5.903, 13.363], [-2.195, 10.846, 13.384], [-6.223, 6.266, 13.449], [3.134, 7.455, 13.481], [-6.506, 10.04, 13.468], [1.206, 4.984, 13.968], [-7.251, 8.055, 15.309], [-2.364, 3.97, 15.409], [-2.197, 12.77, 15.4], [0.424, 2.884, 15.517], [-4.075, 10.561, 15.552], [2.476, 9.028, 15.539], [-5.002, 14.01, 15.572], [-3.217, 7.297, 15.569], [-0.6, 6.339, 15.642], [-1.402, 9.615, 15.686], [-4.249, 5.241, 15.967], [-5.086, 8.515, 16.062], [0.754, 10.397, 16.278], [-5.791, 11.918, 16.311], [1.59, 7.004, 16.309], [-3.145, 14.502, 16.958], [-0.684, 4.432, 17.082], [0.099, 1.11, 17.124], [-2.407, 11.151, 17.2], [-1.56, 7.83, 17.255], [-6.426, 8.175, 18.125], [-1.396, 13.25, 18.113], [-2.858, 3.835, 18.214], [1.077, 3.189, 18.264], [2.13, 8.829, 18.299], [-4.57, 10.528, 18.322], [0.256, 6.507, 18.304], [-5.365, 13.837, 18.321], [-0.586, 9.911, 18.323], [-3.713, 7.201, 18.342], [-4.441, 15.864, 19.19], [-1.137, 2.532, 19.221], [-1.997, 5.847, 19.242], [-2.839, 9.204, 19.28], [-3.616, 12.545, 19.21], [-6.182, 9.997, 20.04], [1.351, 5.007, 20.042], [0.508, 8.35, 20.043], [-0.302, 11.731, 20.014], [-5.352, 6.666, 20.022], [-7.112, 7.961, 21.033], [0.402, 2.97, 21.063], [-0.445, 6.306, 21.045], [-1.264, 9.652, 21.048], [-2.098, 12.971, 21.003], [2.732, 9.046, 21.061], [-2.286, 4.037, 21.098], [-3.155, 7.342, 21.187], [-3.97, 10.674, 21.144], [-4.783, 14.042, 21.082], [1.782, 6.985, 22.064], [0.951, 10.346, 22.086], [-4.077, 5.302, 22.144], [-4.923, 8.643, 22.145], [-5.739, 11.984, 22.108], [0.121, 1.143, 22.891], [-0.753, 4.453, 22.93], [-1.607, 7.778, 22.946], [-2.444, 11.131, 22.932], [-3.255, 14.491, 22.917]]}}, {"contact_face": "(001)", "contact_strains_percent": [5.2, -2.0], "area_angstrom2": 104.6, "formula": "In61P55Pt50Si40", "electron_barrier_eV": 0.39, "hole_barrier_eV": 0.95, "interface_energy_J_per_m2": 0.87, "k_mesh": [4, 2, 1], "largest_force_eV_per_angstrom": 0.064, "relaxation_settled": true, "thickest_mixed_layer_angstrom": 0.0, "contact_atoms": 90, "contact_atoms_over_3.6_angstrom_from_the_semiconductors": 58, "structure_from_the_learned_potential": {"lattice_angstrom": [[4.174, 4.174, 0.0], [-12.523, 12.523, 0.0], [2.984, -7.066, 42.183]], "species": ["Pt", "Pt", "Pt", "Pt", "Pt", "Si", "Si", "Si", "Si", "Si", "Si", "Si", "Si", "Si", "Si", "Pt", "Pt", "Pt", "Pt", "Pt", "Pt", "Pt", "Pt", "Pt", "Pt", "P", "In", "In", "In", "In", "In", "In", "P", "P", "P", "P", "P", "P", "In", "In", "In", "In", "In", "In", "P", "P", "P", "P", "P", "P", "In", "In", "In", "In", "In", "In", "P", "P", "P", "P", "P", "P", "In", "In", "In", "In", "In", "In", "P", "P", "P", "P", "P", "P", "In", "In", "In", "In", "In", "In", "P", "P", "P", "P", "P", "P", "In", "In", "In", "In", "In", "In", "P", "P", "P", "P", "P", "P", "In", "In", "In", "In", "In", "In", "P", "P", "P", "P", "P", "P", "In", "In", "In", "In", "In", "In", "P", "P", "P", "P", "P", "P", "In", "In", "In", "In", "In", "In", "P", "P", "P", "P", "P", "P", "In", "In", "In", "In", "In", "In", "In", "Pt", "Pt", "Pt", "Pt", "Pt", "Pt", "Pt", "Pt", "Pt", "Pt", "Si", "Si", "Si", "Si", "Si", "Si", "Si", "Si", "Si", "Si", "Pt", "Pt", "Pt", "Pt", "Pt", "Pt", "Pt", "Pt", "Pt", "Pt", "Si", "Si", "Si", "Si", "Si", "Si", "Si", "Si", "Si", "Si", "Pt", "Pt", "Pt", "Pt", "Pt", "Pt", "Pt", "Pt", "Pt", "Pt", "Si", "Si", "Si", "Si", "Si", "Si", "Si", "Si", "Si", "Si", "Pt", "Pt", "Pt", "Pt", "Pt"], "cartesian_positions_angstrom": [[-2.923, 4.71, -17.873], [-5.461, 7.033, -17.853], [-10.54, 12.122, -17.828], [-7.966, 9.592, -17.734], [-0.473, 2.018, -17.698], [2.12, 2.111, -17.07], [-2.851, 7.273, -17.095], [-7.804, 12.214, -17.03], [-0.228, 4.858, -16.959], [-5.234, 9.879, -16.729], [0.027, 7.626, -16.227], [-7.557, 14.956, -16.057], [-2.552, 9.966, -15.871], [2.468, 5.26, -15.798], [-4.678, 12.773, -15.738], [-4.229, 5.942, -15.612], [-1.675, 3.533, -15.613], [-9.3, 11.002, -15.579], [-6.472, 8.234, -15.505], [-11.627, 13.252, -15.449], [2.869, 3.058, -14.987], [-6.895, 12.908, -14.952], [-1.929, 7.805, -14.878], [0.289, 5.769, -14.724], [-4.536, 10.725, -14.483], [-2.243, 5.424, -14.265], [-7.24, 10.349, -13.875], [0.408, 3.14, -13.871], [-9.41, 13.04, -13.767], [-4.415, 8.083, -13.685], [-8.266, 16.599, -12.904], [-4.395, 4.534, -12.913], [0.104, 6.31, -12.114], [-4.236, 11.302, -12.008], [-8.359, 14.356, -11.751], [-8.288, 9.396, -11.714], [0.014, 2.057, -11.619], [-4.311, 6.659, -11.573], [-1.991, 6.324, -10.509], [-6.191, 10.361, -10.382], [1.988, 6.317, -10.374], [-6.197, 14.382, -10.338], [-2.3, 10.599, -10.304], [-10.4, 14.592, -10.206], [-2.085, 8.406, -8.959], [-2.089, 4.26, -8.938], [-10.426, 12.388, -8.907], [2.077, 4.223, -8.852], [-6.294, 12.389, -8.788], [-6.23, 8.401, -8.732], [-4.183, 12.519, -7.332], [-8.39, 12.483, -7.354], [-0.004, 8.405, -7.446], [-4.1, 8.32, -7.365], [4.177, 4.161, -7.395], [-0.03, 4.199, -7.394], [-8.362, 10.424, -5.873], [-8.357, 14.597, -5.916], [-4.163, 6.25, -5.895], [-4.161, 10.415, -5.896], [0.006, 2.09, -5.929], [-0.004, 6.303, -5.94], [-6.262, 6.262, -4.428], [-6.262, 10.436, -4.428], [2.087, 6.262, -4.428], [-2.087, 6.262, -4.428], [-6.262, 14.611, -4.428], [-10.436, 14.611, -4.428], [-6.262, 8.349, -2.952], [-6.262, 12.524, -2.952], [-2.087, 4.174, -2.952], [-2.087, 8.349, -2.952], [-10.436, 12.524, -2.952], [2.087, 4.174, -2.952], [0.0, 8.349, -1.476], [-4.174, 8.349, -1.476], [4.174, 4.174, -1.476], [0.0, 4.174, -1.476], [-4.174, 12.524, -1.476], [-8.349, 12.524, -1.476], [-4.174, 6.262, 0.0], [-4.174, 10.436, 0.0], [0.0, 2.087, 0.0], [0.0, 6.262, 0.0], [-8.349, 10.436, 0.0], [-8.349, 14.611, 0.0], [2.087, 6.262, 1.476], [-2.087, 6.262, 1.476], [-6.262, 14.611, 1.476], [-10.436, 14.611, 1.476], [-2.087, 10.436, 1.476], [-6.262, 10.436, 1.476], [-2.087, 4.174, 2.952], [-2.087, 8.349, 2.952], [-10.436, 12.524, 2.952], [2.087, 4.174, 2.952], [-6.262, 8.349, 2.952], [-6.262, 12.524, 2.952], [4.174, 4.174, 4.428], [0.0, 4.174, 4.428], [-4.174, 12.524, 4.428], [-8.349, 12.524, 4.428], [0.0, 8.349, 4.428], [-4.174, 8.349, 4.428], [0.018, 2.083, 5.906], [-0.023, 6.26, 5.903], [-8.324, 10.436, 5.916], [-8.331, 14.602, 5.93], [-4.2, 6.265, 5.88], [-4.179, 10.441, 5.906], [-6.224, 14.593, 7.399], [-10.428, 14.582, 7.396], [-2.09, 10.49, 7.375], [-6.247, 10.396, 7.416], [2.082, 6.263, 7.338], [-2.136, 6.297, 7.357], [-2.163, 4.183, 8.784], [-2.207, 8.401, 8.815], [-6.142, 12.493, 8.87], [2.089, 4.18, 8.839], [-10.431, 12.5, 8.916], [-6.189, 8.332, 8.946], [-0.06, 4.239, 10.207], [-0.121, 8.395, 10.213], [-8.25, 12.535, 10.271], [4.136, 4.159, 10.377], [-4.088, 12.346, 10.436], [-4.135, 8.431, 10.528], [-8.168, 10.388, 11.651], [-0.129, 2.186, 11.699], [-0.293, 6.298, 11.693], [-4.051, 6.207, 11.775], [-8.337, 14.55, 11.867], [-4.108, 10.444, 12.19], [-2.335, 2.468, 12.913], [-10.248, 10.304, 13.035], [-5.954, 6.38, 13.422], [-2.156, 5.916, 13.556], [-6.791, 10.429, 13.769], [0.684, 2.976, 13.979], [-9.264, 13.36, 14.018], [-4.376, 10.648, 14.884], [-6.726, 12.859, 15.093], [0.736, 5.447, 15.123], [-2.047, 8.153, 15.109], [3.044, 3.341, 15.217], [-1.812, 3.779, 15.301], [-6.266, 8.29, 15.515], [-9.238, 11.083, 15.573], [-4.15, 5.929, 15.684], [-11.405, 13.385, 15.741], [-8.588, 8.722, 15.736], [-1.202, 1.473, 15.815], [0.014, 7.578, 16.1], [-7.453, 15.01, 16.202], [-2.466, 10.138, 16.321], [-5.176, 9.865, 17.032], [-0.345, 4.772, 17.142], [-10.213, 14.844, 17.231], [-7.759, 12.236, 17.182], [-2.83, 7.269, 17.176], [-7.892, 9.62, 17.854], [-2.842, 4.583, 17.889], [-0.4, 2.182, 17.928], [-5.324, 7.182, 17.986], [-10.342, 12.107, 18.0], [-8.271, 14.217, 18.529], [1.624, 4.236, 18.551], [-0.848, 6.785, 18.482], [-3.316, 9.279, 18.532], [-5.828, 11.671, 18.546], [-9.81, 10.114, 19.223], [-12.359, 12.723, 19.189], [-2.356, 2.628, 19.218], [-4.801, 5.176, 19.236], [-7.378, 7.692, 19.212], [-9.607, 12.951, 20.177], [0.42, 2.976, 20.181], [-2.084, 5.42, 20.124], [-4.587, 7.935, 20.21], [-7.098, 10.425, 20.152], [-6.937, 13.038, 20.84], [-9.463, 15.598, 20.78], [0.48, 5.59, 20.834], [-1.964, 8.074, 20.835], [-4.476, 10.56, 20.853], [-9.049, 10.988, 21.508], [-11.616, 13.517, 21.512], [-1.561, 3.449, 21.498], [-4.003, 5.93, 21.528], [-6.6, 8.456, 21.519], [-7.486, 15.054, 22.104], [2.468, 5.031, 22.189], [0.0, 7.535, 22.217], [-2.528, 9.995, 22.183], [-5.018, 12.494, 22.244], [-7.731, 12.287, 23.117], [-10.261, 14.797, 23.02], [-0.273, 4.767, 23.124], [-2.742, 7.24, 23.128], [-5.326, 9.764, 23.095], [-10.379, 12.189, 23.778], [-0.486, 2.202, 23.923], [-2.856, 4.556, 23.869], [-5.384, 7.09, 23.808], [-7.922, 9.606, 23.86]]}, "structure_relaxed_in_r2scan": {"lattice_angstrom": [[4.174, 4.174, 0.0], [-12.523, 12.523, 0.0], [2.979, -7.057, 42.154]], "species": ["Pt", "Pt", "Pt", "Pt", "Pt", "Si", "Si", "Si", "Si", "Si", "Si", "Si", "Si", "Si", "Si", "Pt", "Pt", "Pt", "Pt", "Pt", "Pt", "Pt", "Pt", "Pt", "Pt", "P", "In", "In", "In", "In", "In", "In", "P", "P", "P", "P", "P", "P", "In", "In", "In", "In", "In", "In", "P", "P", "P", "P", "P", "P", "In", "In", "In", "In", "In", "In", "P", "P", "P", "P", "P", "P", "In", "In", "In", "In", "In", "In", "P", "P", "P", "P", "P", "P", "In", "In", "In", "In", "In", "In", "P", "P", "P", "P", "P", "P", "In", "In", "In", "In", "In", "In", "P", "P", "P", "P", "P", "P", "In", "In", "In", "In", "In", "In", "P", "P", "P", "P", "P", "P", "In", "In", "In", "In", "In", "In", "P", "P", "P", "P", "P", "P", "In", "In", "In", "In", "In", "In", "P", "P", "P", "P", "P", "P", "In", "In", "In", "In", "In", "In", "In", "Pt", "Pt", "Pt", "Pt", "Pt", "Pt", "Pt", "Pt", "Pt", "Pt", "Si", "Si", "Si", "Si", "Si", "Si", "Si", "Si", "Si", "Si", "Pt", "Pt", "Pt", "Pt", "Pt", "Pt", "Pt", "Pt", "Pt", "Pt", "Si", "Si", "Si", "Si", "Si", "Si", "Si", "Si", "Si", "Si", "Pt", "Pt", "Pt", "Pt", "Pt", "Pt", "Pt", "Pt", "Pt", "Pt", "Si", "Si", "Si", "Si", "Si", "Si", "Si", "Si", "Si", "Si", "Pt", "Pt", "Pt", "Pt", "Pt"], "cartesian_positions_angstrom": [[-2.947, 4.692, -17.87], [-5.438, 7.039, -17.862], [-10.569, 12.15, -17.786], [-7.979, 9.635, -17.767], [-0.487, 2.04, -17.695], [2.151, 2.085, -17.092], [-2.81, 7.242, -17.085], [-7.808, 12.192, -16.996], [-0.221, 4.809, -16.962], [-5.202, 9.853, -16.671], [0.024, 7.613, -16.189], [-7.585, 14.976, -16.06], [-2.538, 9.949, -15.848], [2.534, 5.35, -15.752], [-4.731, 12.682, -15.826], [-4.226, 5.943, -15.61], [-1.676, 3.612, -15.566], [-9.297, 10.95, -15.583], [-6.506, 8.224, -15.567], [-11.626, 13.285, -15.375], [2.839, 3.116, -15.064], [-6.902, 12.957, -14.934], [-1.955, 7.781, -14.862], [0.383, 5.727, -14.756], [-4.477, 10.713, -14.451], [-2.288, 5.459, -14.191], [-7.21, 10.329, -13.934], [0.403, 3.127, -13.846], [-9.396, 13.051, -13.817], [-4.428, 8.079, -13.71], [-8.422, 16.608, -12.89], [-4.489, 4.568, -12.917], [0.122, 6.338, -12.129], [-4.223, 11.303, -11.973], [-8.346, 14.331, -11.763], [-8.262, 9.381, -11.738], [0.013, 2.058, -11.587], [-4.333, 6.697, -11.57], [-1.985, 6.322, -10.551], [-6.198, 10.376, -10.36], [1.964, 6.311, -10.358], [-6.178, 14.374, -10.355], [-2.3, 10.6, -10.274], [-10.374, 14.566, -10.206], [-2.083, 8.393, -8.959], [-2.094, 4.271, -8.943], [-10.418, 12.368, -8.904], [2.083, 4.203, -8.854], [-6.298, 12.403, -8.781], [-6.231, 8.41, -8.72], [-4.182, 12.522, -7.329], [-8.392, 12.488, -7.349], [-0.003, 8.409, -7.45], [-4.093, 8.309, -7.37], [4.179, 4.155, -7.401], [-0.03, 4.189, -7.405], [-8.363, 10.427, -5.867], [-8.358, 14.599, -5.91], [-4.165, 6.25, -5.888], [-4.161, 10.411, -5.897], [0.005, 2.085, -5.93], [-0.002, 6.3, -5.944], [-6.262, 6.262, -4.428], [-6.262, 10.436, -4.428], [2.087, 6.262, -4.428], [-2.087, 6.262, -4.428], [-6.262, 14.611, -4.428], [-10.436, 14.611, -4.428], [-6.262, 8.349, -2.952], [-6.262, 12.524, -2.952], [-2.087, 4.174, -2.952], [-2.087, 8.349, -2.952], [-10.436, 12.524, -2.952], [2.087, 4.174, -2.952], [0.0, 8.349, -1.476], [-4.174, 8.349, -1.476], [4.174, 4.174, -1.476], [0.0, 4.174, -1.476], [-4.174, 12.524, -1.476], [-8.349, 12.524, -1.476], [-4.174, 6.262, 0.0], [-4.174, 10.436, 0.0], [0.0, 2.087, 0.0], [0.0, 6.262, 0.0], [-8.349, 10.436, 0.0], [-8.349, 14.611, 0.0], [2.087, 6.262, 1.476], [-2.087, 6.262, 1.476], [-6.262, 14.611, 1.476], [-10.436, 14.611, 1.476], [-2.087, 10.436, 1.476], [-6.262, 10.436, 1.476], [-2.087, 4.174, 2.952], [-2.087, 8.349, 2.952], [-10.436, 12.524, 2.952], [2.087, 4.174, 2.952], [-6.262, 8.349, 2.952], [-6.262, 12.524, 2.952], [4.174, 4.174, 4.428], [0.0, 4.174, 4.428], [-4.174, 12.524, 4.428], [-8.349, 12.524, 4.428], [0.0, 8.349, 4.428], [-4.174, 8.349, 4.428], [0.01, 2.085, 5.911], [-0.015, 6.257, 5.899], [-8.346, 10.44, 5.905], [-8.349, 14.607, 5.929], [-4.194, 6.262, 5.869], [-4.192, 10.442, 5.894], [-6.242, 14.61, 7.396], [-10.44, 14.595, 7.417], [-2.092, 10.473, 7.344], [-6.268, 10.411, 7.392], [2.081, 6.252, 7.359], [-2.127, 6.27, 7.346], [-2.171, 4.177, 8.794], [-2.188, 8.381, 8.772], [-6.181, 12.506, 8.846], [2.077, 4.184, 8.879], [-10.445, 12.506, 8.923], [-6.206, 8.33, 8.874], [-0.086, 4.256, 10.248], [-0.131, 8.402, 10.217], [-8.268, 12.533, 10.287], [4.14, 4.161, 10.41], [-4.099, 12.345, 10.358], [-4.14, 8.408, 10.43], [-8.159, 10.363, 11.653], [-0.153, 2.188, 11.736], [-0.351, 6.333, 11.72], [-4.144, 6.236, 11.754], [-8.304, 14.544, 11.89], [-4.157, 10.411, 12.044], [-2.375, 2.428, 12.942], [-10.209, 10.224, 13.072], [-6.056, 6.422, 13.416], [-2.269, 5.937, 13.537], [-6.528, 10.432, 13.597], [0.671, 3.011, 14.001], [-9.217, 13.403, 14.056], [-4.335, 10.669, 15.124], [-6.707, 12.792, 15.151], [0.814, 5.433, 15.2], [-2.02, 8.121, 15.222], [3.029, 3.334, 15.338], [-1.798, 3.816, 15.307], [-6.276, 8.324, 15.512], [-9.27, 11.102, 15.558], [-4.148, 5.951, 15.676], [-11.406, 13.397, 15.702], [-8.577, 8.808, 15.732], [-1.148, 1.54, 15.84], [0.056, 7.554, 16.155], [-7.443, 14.974, 16.244], [-2.399, 10.125, 16.379], [-5.221, 9.781, 17.144], [-0.388, 4.789, 17.145], [-10.28, 14.778, 17.295], [-7.788, 12.242, 17.213], [-2.832, 7.251, 17.268], [-7.911, 9.608, 17.89], [-2.833, 4.617, 17.895], [-0.362, 2.054, 18.024], [-5.262, 7.156, 17.999], [-10.328, 12.124, 17.989], [-8.299, 14.245, 18.553], [1.546, 4.206, 18.504], [-0.825, 6.772, 18.533], [-3.326, 9.306, 18.567], [-5.861, 11.634, 18.548], [-9.821, 10.122, 19.223], [-12.322, 12.644, 19.218], [-2.34, 2.642, 19.206], [-4.776, 5.157, 19.267], [-7.355, 7.672, 19.193], [-9.593, 12.956, 20.177], [0.429, 2.969, 20.221], [-2.028, 5.414, 20.13], [-4.536, 7.901, 20.236], [-7.076, 10.419, 20.186], [-6.952, 13.067, 20.859], [-9.5, 15.624, 20.785], [0.523, 5.594, 20.842], [-1.978, 8.126, 20.857], [-4.488, 10.587, 20.871], [-9.036, 10.995, 21.485], [-11.583, 13.487, 21.531], [-1.549, 3.482, 21.537], [-3.903, 5.882, 21.537], [-6.541, 8.426, 21.499], [-7.507, 15.073, 22.1], [2.506, 5.062, 22.178], [0.021, 7.56, 22.198], [-2.535, 10.031, 22.189], [-5.019, 12.517, 22.206], [-7.755, 12.285, 23.123], [-10.276, 14.795, 23.021], [-0.242, 4.799, 23.123], [-2.762, 7.3, 23.126], [-5.347, 9.779, 23.095], [-10.358, 12.146, 23.773], [-0.459, 2.198, 23.957], [-2.808, 4.55, 23.967], [-5.338, 7.038, 23.785], [-7.931, 9.574, 23.819]]}}], "notes_on_the_results": {"notes": ["the search could add or remove atoms at the chemical potentials given, as if from a reservoir, and the interface energy includes what that gained; had the two crystals been their only source, with pure elements left over, the same cells would give 1.27 J/m², or less if those elements reacted in turn"]}, "run_times": ["structure search with the learned potential PET-MAD, 6 runs (127 to 207 atoms): 561 to 1,352 s each on 16 vCPUs (AMD EPYC, Intel Xeon).", "r²SCAN relaxation in our DFT code, 4 runs (127 to 207 atoms): 128 to 537 s each on 16 vCPUs (AMD EPYC, Intel Xeon).", "r²SCAN single point in our DFT code (189 atoms): 1,231 s on 16 vCPUs (AMD EPYC).", "r²SCAN single point in our DFT code (127 atoms): 126 s on 16 vCPUs (AMD EPYC).", "r²SCAN single point in our DFT code, 2 runs (206 to 207 atoms): 113 to 131 s each on 60 vCPUs (AMD EPYC, Intel Xeon)."]}